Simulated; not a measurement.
{"formula": "Na8CmO6", "space_group": "P-1", "property": "electric field gradients and quadrupole couplings", "method": {"name": "r²SCAN", "program": "dft", "known_error": "In our tests on 74 crystals, none a known magnet or with a U, 83 quadrupole couplings lay typically 10% from the measured ones, but small ones can be far off, and in four salts with nearly degenerate d orbitals Fe's Mössbauer splittings were mostly 1.6 to 3 times too large."}, "notes": ["The gradients are for atoms at rest. Vzz is the tensor's principal value of largest size. A coupling is the size of eQVzz/h, for the isotope's tabulated quadrupole moment Q (Stone, IAEA, INDC(NDS)-0833, 2021). A site's number counts its element's sites in the structure's order.", "Spin–orbit coupling is left out, which can move the gradients at and beside Cm. In our tests it moved some heavy elements' by next to nothing, and Bi's in Bi₂Se₃ by over half.", "The gradients are those of the magnetic state, whose order, uneven filling of the orbitals or slight distortion can give a site a gradient or an asymmetry that the structure's symmetry forbids. Where it makes a site's atoms differ, the largest is given. An NQR line leaves out the hyperfine field of that order, which would split it.", "The remaining notes are on the crystal's structure and ground state.", "Nearly all the compounds of Cm from which the hull is built are copies of like elements' compounds, so a missing competing phase is likelier than usual.", "A partly filled 5f shell has several states in r²SCAN, and a calculation can end in one that is up to 0.1 eV per atom above the lowest, with another gap and another ranking of the magnetic orders. An order of the 5f electrons can distort a crystal far more here than it really does: in our tests it strained a cubic one by 3.5%.", "The ground state's moments on curium are the spins alone, without the orbital moments that spin–orbit coupling brings. The real moments on curium, and their order, may be quite different, or they may vanish.", "r²SCAN puts the filled 5f levels of curium too high and the empty ones too low, so the real gap may be much wider than r²SCAN's, as it was by 1.5 to 2 eV in our tests of three dioxides.", "With spin–orbit coupling a gap in r²SCAN is usually too narrow, so it needn't be nearer the real one than the gap without.", "r²SCAN can choose the wrong magnetic order, or give one to a crystal that really has none."], "caution": "Some of these results are doubtful; see the notes after them.", "structure": {"cell": {"a": 6.214, "b": 6.43, "c": 6.713, "alpha": 92.49, "beta": 115.31, "gamma": 117.87}, "sites": [["Na", "2i", 0.1538, 0.2448, 0.6543], ["Na", "2i", 0.2651, 0.5024, 0.3653], ["Na", "2i", 0.288, 0.6312, 0.974], ["Na", "2i", 0.4071, 0.903, 0.651], ["Cm", "1a", 0, 0, 0], ["O", "2i", 0.1126, 0.9002, 0.7647], ["O", "2i", 0.1521, 0.7732, 0.2313], ["O", "2i", 0.4606, 0.3669, 0.2212]], "relaxed_in": "r²SCAN", "starting_structure": "a guess, made by putting other elements into another crystal's structure, with its cell estimated from like compounds, by learned potentials and a fit to DFT's volumes"}, "values": {"sites": {"Na1": {"Vzz_1e21_V_per_m2": -1.65, "asymmetry": 0.41, "Vzz_axis": "at 16° to its shortest bond (to O)", "isotope": "23Na", "quadrupole_coupling_size_MHz": 4.15, "highest_NQR_line_MHz": 2.13}, "Na2": {"Vzz_1e21_V_per_m2": -1.4, "asymmetry": 0.38, "Vzz_axis": "at 25° to its shortest bond (to O)", "isotope": "23Na", "quadrupole_coupling_size_MHz": 3.52, "highest_NQR_line_MHz": 1.8}, "Na3": {"Vzz_1e21_V_per_m2": -1.29, "asymmetry": 1.0, "isotope": "23Na", "quadrupole_coupling_size_MHz": 3.23, "highest_NQR_line_MHz": 1.87}, "Na4": {"Vzz_1e21_V_per_m2": -1.01, "asymmetry": 0.86, "Vzz_axis": "at 28° to its shortest bond (to O)", "isotope": "23Na", "quadrupole_coupling_size_MHz": 2.53, "highest_NQR_line_MHz": 1.41}, "Cm": {"Vzz_1e21_V_per_m2": null}, "O1": {"Vzz_1e21_V_per_m2": 5.42, "asymmetry": 0.04, "isotope": "17O", "quadrupole_coupling_size_MHz": 3.36, "highest_NQR_line_MHz": 1.01}, "O2": {"Vzz_1e21_V_per_m2": 0.9, "asymmetry": 0.43, "isotope": "17O", "quadrupole_coupling_size_MHz": 0.559, "highest_NQR_line_MHz": 0.162}, "O3": {"Vzz_1e21_V_per_m2": 0.48, "asymmetry": 0.7, "isotope": "17O", "quadrupole_coupling_size_MHz": 0.297, "highest_NQR_line_MHz": 0.083}}}, "ground_state": {"method": "r²SCAN", "program": "dft", "energy_above_hull_meV_per_atom": 30, "magnetic_order": "ferromagnetic"}, "notes_on_the_results": {"notes": ["In 10²¹ V/m², Vzz comes out as +16.6 (asymmetry 0.30) at Cm. That isn't given as a value, since the f shell may be partly filled, and this calculation can't be relied on for which of its orbitals are filled.", "Where the asymmetry is near 1, Vzz's sign and axis say little.", "The remaining notes are on the crystal's structure and ground state.", "The crystal's relaxation began in space group R-3 with 15 atoms in the primitive cell, and didn't keep that symmetry."]}, "run_times": {"this_property": ["r²SCAN single point with electric field gradients (15 atoms, 210 k-points, spin-polarised): 49 s on 16 vCPUs (Intel Xeon)."]}}